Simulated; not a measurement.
{"formula": "CeCrZrO6", "space_group": "P4_2nm", "property": "electric field gradients and quadrupole couplings", "method": {"name": "r²SCAN+U (U = 1 eV on Ce and 1 eV on Cr)", "program": "dft", "known_error": "In our tests on 74 crystals, none a known magnet or with a U, 83 quadrupole couplings lay typically 10% from the measured ones, but small ones can be far off, and in four salts with nearly degenerate d orbitals Fe's Mössbauer splittings were mostly 1.6 to 3 times too large."}, "notes": ["The gradients are for atoms at rest. Vzz is the tensor's principal value of largest size. A coupling is the size of eQVzz/h, for the isotope's tabulated quadrupole moment Q (Stone, IAEA, INDC(NDS)-0833, 2021). A site's number counts its element's sites in the structure's order.", "Spin–orbit coupling is left out, which can move the gradients at and beside Ce. In our tests it moved some heavy elements' by next to nothing, and Bi's in Bi₂Se₃ by over half.", "The gradients are those of the magnetic state, whose order, uneven filling of the orbitals or slight distortion can give a site a gradient or an asymmetry that the structure's symmetry forbids. Where it makes a site's atoms differ, the largest is given. An NQR line leaves out the hyperfine field of that order, which would split it.", "The remaining notes are on the crystal's structure and ground state.", "r²SCAN+U can choose the wrong magnetic order, or give one to a crystal that really has none."], "caution": "The crystal's structure or ground state is in some doubt; see the notes after the results.", "structure": {"cell": {"a": 4.8, "c": 9.802}, "sites": [["Ce", "2a", 0, 0, 0], ["Cr", "2a", 0, 0, 0.3284], ["Zr", "2a", 0, 0, 0.6616], ["O", "4c", 0.1794, 0.1794, 0.4862], ["O", "4c", 0.1962, 0.1962, 0.1839], ["O", "4c", 0.2203, 0.2203, 0.8183]], "relaxed_in": "r²SCAN+U (U = 1 eV on Ce and 1 eV on Cr)", "starting_structure": "a calculated one from the Alexandria database"}, "values": {"sites": {"Ce": {"Vzz_1e21_V_per_m2": null}, "Cr": {"Vzz_1e21_V_per_m2": -8.09, "asymmetry": 0.56, "isotope": "53Cr", "quadrupole_coupling_size_MHz": 29.4, "highest_NQR_line_MHz": 15.4}, "Zr": {"Vzz_1e21_V_per_m2": 7.43, "asymmetry": 0.15, "isotope": "91Zr", "quadrupole_coupling_size_MHz": 31.6, "highest_NQR_line_MHz": 9.44}, "O1": {"Vzz_1e21_V_per_m2": 3.79, "asymmetry": 0.14, "Vzz_axis": "towards a neighbouring Cr", "isotope": "17O", "quadrupole_coupling_size_MHz": 2.35, "highest_NQR_line_MHz": 0.701}, "O2": {"Vzz_1e21_V_per_m2": 4.32, "asymmetry": 0.49, "Vzz_axis": "towards a neighbouring Cr", "isotope": "17O", "quadrupole_coupling_size_MHz": 2.68, "highest_NQR_line_MHz": 0.769}, "O3": {"Vzz_1e21_V_per_m2": 3.81, "asymmetry": 0.59, "Vzz_axis": "at right angles to c (towards a neighbouring Cr)", "isotope": "17O", "quadrupole_coupling_size_MHz": 2.36, "highest_NQR_line_MHz": 0.667}}}, "ground_state": {"method": "r²SCAN+U", "program": "dft", "energy_above_hull_meV_per_atom": 199, "magnetic_order": "ferromagnetic"}, "notes_on_the_results": {"notes": ["In 10²¹ V/m², Vzz comes out as +19.4 (asymmetry 0.11) at Ce. That isn't given as a value, since the f shell may be partly filled, and this calculation can't be relied on for which of its orbitals are filled.", "By Löwdin's projections, O1's p orbital along the axis of Vzz holds 1.59 electrons, and the two across it 1.66 each on average; O2's p orbital along the axis of Vzz holds 1.59 electrons, and the two across it 1.66 each on average; O3's p orbital along the axis of Vzz holds 1.58 electrons, and the two across it 1.65 each on average. These counts move charge from anions to cations, so they compare only between sites with like neighbours, and to about 0.03 electron. In our tests an imbalance of under 0.2 electron followed the gradient poorly.", "The remaining notes are on the crystal's structure and ground state.", "The electrons with a U may settle in several states, and this is the lowest that a search found in this cell.", "In our tests on oxides of tetravalent or pentavalent Cr, so narrow a gap in r²SCAN with a U was typically a quarter of HSE06's. So it may be several times too narrow, though the only one that we could set against measurement was too wide."]}, "run_times": {"this_property": ["r²SCAN+U single point with electric field gradients (18 atoms, 196 k-points, spin-polarised): 61 s on 16 vCPUs (Intel Xeon).", "r²SCAN+U single point (18 atoms, 196 k-points, spin-polarised): 48 s on 16 vCPUs (Intel Xeon).", "Together these used 29 vCPU-minutes."]}}